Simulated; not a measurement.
{"formula": "Nd2(C3H2O6)3·6H2O", "space_group": "R32", "property": "infrared spectrum", "method": {"name": "r²SCAN+rVV10, from the harmonic vibrations at Γ and the Born charges, with the response to a field in r²SCAN", "program": "our DFT code", "known_error": "In our tests of r²SCAN on 200 measured infrared and Raman lines of 41 crystals, half of the frequencies were within 1.6% and nine in ten within 7%, soft ones worst, but no intensity was compared with a measurement; none of those tests used our PAW files with 4f in the core."}, "notes": ["By symmetry, the optical modes are 26A1, seen in Raman spectra alone; 26A2, seen in infrared spectra alone; and 52E, seen in both Raman and infrared spectra.", "Only a few kinds of bond are examined in naming a mode's motion, so it may also stretch others.", "The lines are at their harmonic, transverse frequencies. Stability away from Γ wasn't calculated. Intensities are areas, averaged over directions and for a mole of the formula as it's written. A relative one has the largest as 100, and is null where symmetry forbids the line. Brackets give the direction of the field that is absorbed. Only the main shares of the kinetic energy are given.", "The remaining notes are on the crystal's structure and ground state.", "Nd is calculated as trivalent, with its 4f electrons held in the core, so their moment and levels are left out. Its PAW file is pslibrary's, regenerated with an added f projector that was set by agreement with VASP.", "The gap in r²SCAN+rVV10 is usually too narrow, but the 4f levels that are left out, above all Pr's and Tb's, can really lie inside a wide gap, and make the real one narrower still."], "caution": "Some of these results are doubtful; see the notes after them.", "values": {"infrared_active_lines": 78, "strongest_line_cm-1": 2979, "its_intensity_km_per_mol": 7969, "total_intensity_km_per_mol": 62149, "highest_polar_longitudinal_frequency_cm-1": 3609, "lines": [{"frequency_cm-1": 48, "symmetry": "E (⊥ c)", "relative_intensity": 0, "raman_active": true, "kinetic_energy": "O 91%"}, {"frequency_cm-1": 67, "symmetry": "A2 (∥ c)", "relative_intensity": 0, "raman_active": false, "kinetic_energy": "O 83%"}, {"frequency_cm-1": 69, "symmetry": "E (⊥ c)", "relative_intensity": 0, "raman_active": true, "kinetic_energy": "O 87%"}, {"frequency_cm-1": 88, "symmetry": "A1", "relative_intensity": null, "raman_active": true, "kinetic_energy": "O 59%, Nd 35%"}, {"frequency_cm-1": 94, "symmetry": "E (⊥ c)", "relative_intensity": 0, "raman_active": true, "kinetic_energy": "O 82%", "motion": "bends C₃H₂O₆ groups"}, {"frequency_cm-1": 94, "symmetry": "A1", "relative_intensity": null, "raman_active": true, "kinetic_energy": "O 82%"}, {"frequency_cm-1": 108, "symmetry": "E (⊥ c)", "relative_intensity": 0, "raman_active": true, "kinetic_energy": "O 70%, Nd 15%"}, {"frequency_cm-1": 110, "symmetry": "A2 (∥ c)", "relative_intensity": 0, "raman_active": false, "kinetic_energy": "O 83%"}, {"frequency_cm-1": 125, "symmetry": "E (⊥ c)", "relative_intensity": 0, "raman_active": true, "kinetic_energy": "O 48%, Nd 46%"}, {"frequency_cm-1": 134, "symmetry": "E (⊥ c)", "relative_intensity": 0, "raman_active": true, "kinetic_energy": "O 82%", "motion": "shifts H₂O groups"}, {"frequency_cm-1": 141, "symmetry": "A2 (∥ c)", "relative_intensity": 0, "raman_active": false, "kinetic_energy": "O 73%, Nd 16%"}, {"frequency_cm-1": 142, "symmetry": "A1", "relative_intensity": null, "raman_active": true, "kinetic_energy": "O 46%, Nd 44%"}, {"frequency_cm-1": 153, "symmetry": "A2 (∥ c)", "relative_intensity": 0, "raman_active": false, "kinetic_energy": "O 81%", "motion": "shifts H₂O groups"}, {"frequency_cm-1": 157, "symmetry": "E (⊥ c)", "relative_intensity": 0, "raman_active": true, "kinetic_energy": "O 77%"}, {"frequency_cm-1": 163, "symmetry": "E (⊥ c)", "relative_intensity": 2, "raman_active": true, "kinetic_energy": "O 69%, Nd 20%"}, {"frequency_cm-1": 175, "symmetry": "E (⊥ c)", "relative_intensity": 0, "raman_active": true, "kinetic_energy": "O 84%", "motion": "bends C₃H₂O₆ groups"}, {"frequency_cm-1": 178, "symmetry": "A1", "relative_intensity": null, "raman_active": true, "kinetic_energy": "O 90%", "motion": "shifts H₂O groups"}, {"frequency_cm-1": 186, "symmetry": "A1", "relative_intensity": null, "raman_active": true, "kinetic_energy": "O 76%, C 18%"}, {"frequency_cm-1": 189, "symmetry": "A2 (∥ c)", "relative_intensity": 0, "raman_active": false, "kinetic_energy": "O 92%", "motion": "shifts H₂O groups"}, {"frequency_cm-1": 206, "symmetry": "E (⊥ c)", "relative_intensity": 3, "raman_active": true, "kinetic_energy": "O 73%"}, {"frequency_cm-1": 209, "symmetry": "E (⊥ c)", "relative_intensity": 0, "raman_active": true, "kinetic_energy": "O 82%"}, {"frequency_cm-1": 210, "symmetry": "A1", "relative_intensity": null, "raman_active": true, "kinetic_energy": "O 88%", "motion": "bends C₃H₂O₆ groups"}, {"frequency_cm-1": 221, "symmetry": "A2 (∥ c)", "relative_intensity": 3, "raman_active": false, "kinetic_energy": "O 63%, C 20%", "motion": "shifts C₃H₂O₆ groups"}, {"frequency_cm-1": 228, "symmetry": "E (⊥ c)", "relative_intensity": 2, "raman_active": true, "kinetic_energy": "O 74%, C 17%"}, {"frequency_cm-1": 252, "symmetry": "A1", "relative_intensity": null, "raman_active": true, "kinetic_energy": "O 92%", "motion": "shifts H₂O groups"}, {"frequency_cm-1": 260, "symmetry": "E (⊥ c)", "relative_intensity": 0, "raman_active": true, "kinetic_energy": "O 86%", "motion": "shifts H₂O groups"}, {"frequency_cm-1": 261, "symmetry": "A2 (∥ c)", "relative_intensity": 0, "raman_active": false, "kinetic_energy": "O 80%", "motion": "turns C₃H₂O₆ groups"}, {"frequency_cm-1": 272, "symmetry": "E (⊥ c)", "relative_intensity": 3, "raman_active": true, "kinetic_energy": "O 83%"}, {"frequency_cm-1": 304, "symmetry": "E (⊥ c)", "relative_intensity": 4, "raman_active": true, "kinetic_energy": "O 88%"}, {"frequency_cm-1": 322, "symmetry": "A2 (∥ c)", "relative_intensity": 0, "raman_active": false, "kinetic_energy": "O 87%", "motion": "bends C₃H₂O₆ groups"}, {"frequency_cm-1": 326, "symmetry": "E (⊥ c)", "relative_intensity": 1, "raman_active": true, "kinetic_energy": "O 88%"}, {"frequency_cm-1": 364, "symmetry": "A1", "relative_intensity": null, "raman_active": true, "kinetic_energy": "O 90%", "motion": "bends C₃H₂O₆ groups"}, {"frequency_cm-1": 375, "symmetry": "E (⊥ c)", "relative_intensity": 0, "raman_active": true, "kinetic_energy": "O 81%"}, {"frequency_cm-1": 385, "symmetry": "E (⊥ c)", "relative_intensity": 0, "raman_active": true, "kinetic_energy": "O 83%", "motion": "shifts H₂O groups"}, {"frequency_cm-1": 390, "symmetry": "A2 (∥ c)", "relative_intensity": 0, "raman_active": false, "kinetic_energy": "O 82%", "motion": "shifts H₂O groups"}, {"frequency_cm-1": 418, "symmetry": "A1", "relative_intensity": null, "raman_active": true, "kinetic_energy": "O 79%", "motion": "stretches Nd–O"}, {"frequency_cm-1": 450, "symmetry": "E (⊥ c)", "relative_intensity": 0, "raman_active": true, "kinetic_energy": "O 63%, H 32%", "motion": "bends C₃H₂O₆ groups"}, {"frequency_cm-1": 453, "symmetry": "A2 (∥ c)", "relative_intensity": 1, "raman_active": false, "kinetic_energy": "O 60%, H 33%", "motion": "bends C₃H₂O₆ groups"}, {"frequency_cm-1": 465, "symmetry": "A1", "relative_intensity": null, "raman_active": true, "kinetic_energy": "O 88%", "motion": "bends C₃H₂O₆ groups"}, {"frequency_cm-1": 465, "symmetry": "E (⊥ c)", "relative_intensity": 1, "raman_active": true, "kinetic_energy": "O 83%", "motion": "bends C₃H₂O₆ groups"}, {"frequency_cm-1": 479, "symmetry": "E (⊥ c)", "relative_intensity": 13, "raman_active": true, "kinetic_energy": "H 55%, O 41%"}, {"frequency_cm-1": 504, "symmetry": "A2 (∥ c)", "relative_intensity": 2, "raman_active": false, "kinetic_energy": "H 57%, O 36%", "motion": "turns H₂O groups"}, {"frequency_cm-1": 505, "symmetry": "A1", "relative_intensity": null, "raman_active": true, "kinetic_energy": "O 85%", "motion": "bends C₃H₂O₆ groups"}, {"frequency_cm-1": 530, "symmetry": "E (⊥ c)", "relative_intensity": 5, "raman_active": true, "kinetic_energy": "O 84%", "motion": "bends C₃H₂O₆ groups"}, {"frequency_cm-1": 591, "symmetry": "A2 (∥ c)", "relative_intensity": 0, "raman_active": false, "kinetic_energy": "C 64%, O 32%", "motion": "bends C₃H₂O₆ groups"}, {"frequency_cm-1": 591, "symmetry": "E (⊥ c)", "relative_intensity": 0, "raman_active": true, "kinetic_energy": "C 54%, O 34%", "motion": "bends C₃H₂O₆ groups"}, {"frequency_cm-1": 631, "symmetry": "E (⊥ c)", "relative_intensity": 6, "raman_active": true, "kinetic_energy": "O 68%, C 22%", "motion": "bends C₃H₂O₆ groups"}, {"frequency_cm-1": 632, "symmetry": "A2 (∥ c)", "relative_intensity": 0, "raman_active": false, "kinetic_energy": "O 77%, C 19%", "motion": "bends C₃H₂O₆ groups"}, {"frequency_cm-1": 634, "symmetry": "A1", "relative_intensity": null, "raman_active": true, "kinetic_energy": "H 93%", "motion": "turns H₂O groups"}, {"frequency_cm-1": 635, "symmetry": "E (⊥ c)", "relative_intensity": 2, "raman_active": true, "kinetic_energy": "O 74%, C 21%", "motion": "bends C₃H₂O₆ groups"}, {"frequency_cm-1": 644, "symmetry": "A1", "relative_intensity": null, "raman_active": true, "kinetic_energy": "O 69%, C 20%", "motion": "bends C₃H₂O₆ groups"}, {"frequency_cm-1": 656, "symmetry": "A2 (∥ c)", "relative_intensity": 0, "raman_active": false, "kinetic_energy": "H 91%", "motion": "turns H₂O groups"}, {"frequency_cm-1": 669, "symmetry": "E (⊥ c)", "relative_intensity": 5, "raman_active": true, "kinetic_energy": "H 85%", "motion": "turns H₂O groups"}, {"frequency_cm-1": 680, "symmetry": "E (⊥ c)", "relative_intensity": 5, "raman_active": true, "kinetic_energy": "H 91%", "motion": "turns H₂O groups"}, {"frequency_cm-1": 697, "symmetry": "A2 (∥ c)", "relative_intensity": 10, "raman_active": false, "kinetic_energy": "H 82%", "motion": "turns H₂O groups"}, {"frequency_cm-1": 708, "symmetry": "A1", "relative_intensity": null, "raman_active": true, "kinetic_energy": "H 96%", "motion": "turns H₂O groups"}, {"frequency_cm-1": 724, "symmetry": "E (⊥ c)", "relative_intensity": 0, "raman_active": true, "kinetic_energy": "H 82%", "motion": "turns H₂O groups"}, {"frequency_cm-1": 737, "symmetry": "E (⊥ c)", "relative_intensity": 1, "raman_active": true, "kinetic_energy": "H 92%", "motion": "turns H₂O groups"}, {"frequency_cm-1": 756, "symmetry": "E (⊥ c)", "relative_intensity": 0, "raman_active": true, "kinetic_energy": "H 84%", "motion": "turns H₂O groups"}, {"frequency_cm-1": 762, "symmetry": "A1", "relative_intensity": null, "raman_active": true, "kinetic_energy": "H 85%", "motion": "turns H₂O groups"}, {"frequency_cm-1": 825, "symmetry": "E (⊥ c)", "relative_intensity": 5, "raman_active": true, "kinetic_energy": "H 87%", "motion": "bends C₃H₂O₆ groups"}, {"frequency_cm-1": 833, "symmetry": "E (⊥ c)", "relative_intensity": 0, "raman_active": true, "kinetic_energy": "C 67%, O 23%", "motion": "bends C₃H₂O₆ groups"}, {"frequency_cm-1": 835, "symmetry": "A1", "relative_intensity": null, "raman_active": true, "kinetic_energy": "C 70%, O 27%", "motion": "bends C₃H₂O₆ groups"}, {"frequency_cm-1": 836, "symmetry": "A2 (∥ c)", "relative_intensity": 0, "raman_active": false, "kinetic_energy": "O 50%, C 36%", "motion": "bends C₃H₂O₆ groups"}, {"frequency_cm-1": 848, "symmetry": "E (⊥ c)", "relative_intensity": 0, "raman_active": true, "kinetic_energy": "O 46%, C 31%, H 23%", "motion": "bends C₃H₂O₆ groups"}, {"frequency_cm-1": 864, "symmetry": "E (⊥ c)", "relative_intensity": 5, "raman_active": true, "kinetic_energy": "H 70%, O 22%", "motion": "bends C₃H₂O₆ groups"}, {"frequency_cm-1": 884, "symmetry": "E (⊥ c)", "relative_intensity": 6, "raman_active": true, "kinetic_energy": "O 51%, H 33%, C 16%"}, {"frequency_cm-1": 887, "symmetry": "A2 (∥ c)", "relative_intensity": 0, "raman_active": false, "kinetic_energy": "H 95%", "motion": "bends C₃H₂O₆ groups"}, {"frequency_cm-1": 889, "symmetry": "A1", "relative_intensity": null, "raman_active": true, "kinetic_energy": "O 59%, C 21%, H 21%"}, {"frequency_cm-1": 918, "symmetry": "A1", "relative_intensity": null, "raman_active": true, "kinetic_energy": "H 85%", "motion": "bends C₃H₂O₆ groups"}, {"frequency_cm-1": 999, "symmetry": "A2 (∥ c)", "relative_intensity": 0, "raman_active": false, "kinetic_energy": "C 73%, O 18%", "motion": "stretches C–C antisymmetrically"}, {"frequency_cm-1": 999, "symmetry": "E (⊥ c)", "relative_intensity": 2, "raman_active": true, "kinetic_energy": "C 75%, O 16%", "motion": "stretches C–C antisymmetrically"}, {"frequency_cm-1": 1122, "symmetry": "E (⊥ c)", "relative_intensity": 32, "raman_active": true, "kinetic_energy": "C 64%, O 33%", "motion": "stretches C–O"}, {"frequency_cm-1": 1125, "symmetry": "A1", "relative_intensity": null, "raman_active": true, "kinetic_energy": "C 59%, O 37%", "motion": "stretches C–O symmetrically"}, {"frequency_cm-1": 1145, "symmetry": "E (⊥ c)", "relative_intensity": 5, "raman_active": true, "kinetic_energy": "C 73%, O 25%", "motion": "stretches C–O antisymmetrically"}, {"frequency_cm-1": 1163, "symmetry": "A2 (∥ c)", "relative_intensity": 2, "raman_active": false, "kinetic_energy": "C 77%, O 22%", "motion": "stretches C–O antisymmetrically"}, {"frequency_cm-1": 1340, "symmetry": "A2 (∥ c)", "relative_intensity": 12, "raman_active": false, "kinetic_energy": "O 46%, C 40%", "motion": "stretches C–O symmetrically"}, {"frequency_cm-1": 1349, "symmetry": "E (⊥ c)", "relative_intensity": 0, "raman_active": true, "kinetic_energy": "O 49%, C 48%", "motion": "stretches C–O symmetrically"}, {"frequency_cm-1": 1398, "symmetry": "A1", "relative_intensity": null, "raman_active": true, "kinetic_energy": "H 71%, O 15%", "motion": "bends C₃H₂O₆ groups"}, {"frequency_cm-1": 1403, "symmetry": "E (⊥ c)", "relative_intensity": 39, "raman_active": true, "kinetic_energy": "H 76%", "motion": "bends C₃H₂O₆ groups"}, {"frequency_cm-1": 1404, "symmetry": "A2 (∥ c)", "relative_intensity": 6, "raman_active": false, "kinetic_energy": "H 68%, C 21%", "motion": "bends C₃H₂O₆ groups"}, {"frequency_cm-1": 1430, "symmetry": "E (⊥ c)", "relative_intensity": 0, "raman_active": true, "kinetic_energy": "H 83%", "motion": "bends C₃H₂O₆ groups"}, {"frequency_cm-1": 1455, "symmetry": "E (⊥ c)", "relative_intensity": 13, "raman_active": true, "kinetic_energy": "C 59%, O 36%", "motion": "stretches C–O symmetrically"}, {"frequency_cm-1": 1456, "symmetry": "A1", "relative_intensity": null, "raman_active": true, "kinetic_energy": "C 55%, O 32%", "motion": "stretches C–O symmetrically"}, {"frequency_cm-1": 1621, "symmetry": "E (⊥ c)", "relative_intensity": 12, "raman_active": true, "kinetic_energy": "C 69%, O 26%", "motion": "stretches C–O antisymmetrically"}, {"frequency_cm-1": 1624, "symmetry": "A1", "relative_intensity": null, "raman_active": true, "kinetic_energy": "C 59%, O 23%, H 18%", "motion": "stretches C–O antisymmetrically"}, {"frequency_cm-1": 1630, "symmetry": "E (⊥ c)", "relative_intensity": 27, "raman_active": true, "kinetic_energy": "H 46%, C 37%, O 16%"}, {"frequency_cm-1": 1651, "symmetry": "A2 (∥ c)", "relative_intensity": 3, "raman_active": false, "kinetic_energy": "C 62%, O 26%", "motion": "stretches C–O antisymmetrically"}, {"frequency_cm-1": 1664, "symmetry": "E (⊥ c)", "relative_intensity": 1, "raman_active": true, "kinetic_energy": "H 91%", "motion": "bends H₂O groups"}, {"frequency_cm-1": 1665, "symmetry": "A2 (∥ c)", "relative_intensity": 8, "raman_active": false, "kinetic_energy": "H 84%", "motion": "bends H₂O groups"}, {"frequency_cm-1": 1673, "symmetry": "E (⊥ c)", "relative_intensity": 44, "raman_active": true, "kinetic_energy": "H 51%, C 33%, O 16%"}, {"frequency_cm-1": 1695, "symmetry": "A1", "relative_intensity": null, "raman_active": true, "kinetic_energy": "H 80%", "motion": "bends H₂O groups"}, {"frequency_cm-1": 2928, "symmetry": "E (⊥ c)", "relative_intensity": 88, "raman_active": true, "kinetic_energy": "H 93%", "motion": "stretches O–H"}, {"frequency_cm-1": 2939, "symmetry": "A2 (∥ c)", "relative_intensity": 65, "raman_active": false, "kinetic_energy": "H 92%", "motion": "stretches O–H"}, {"frequency_cm-1": 2944, "symmetry": "A1", "relative_intensity": null, "raman_active": true, "kinetic_energy": "H 93%", "motion": "stretches O–H"}, {"frequency_cm-1": 2979, "symmetry": "E (⊥ c)", "relative_intensity": 100, "raman_active": true, "kinetic_energy": "H 93%", "motion": "stretches O–H"}, {"frequency_cm-1": 3302, "symmetry": "E (⊥ c)", "relative_intensity": 13, "raman_active": true, "kinetic_energy": "H 94%", "motion": "stretches O–H"}, {"frequency_cm-1": 3320, "symmetry": "A2 (∥ c)", "relative_intensity": 52, "raman_active": false, "kinetic_energy": "H 94%", "motion": "stretches O–H"}, {"frequency_cm-1": 3325, "symmetry": "E (⊥ c)", "relative_intensity": 72, "raman_active": true, "kinetic_energy": "H 94%", "motion": "stretches O–H"}, {"frequency_cm-1": 3329, "symmetry": "A1", "relative_intensity": null, "raman_active": true, "kinetic_energy": "H 94%", "motion": "stretches O–H"}, {"frequency_cm-1": 3587, "symmetry": "A1", "relative_intensity": null, "raman_active": true, "kinetic_energy": "H 94%", "motion": "stretches O–H"}, {"frequency_cm-1": 3589, "symmetry": "E (⊥ c)", "relative_intensity": 5, "raman_active": true, "kinetic_energy": "H 94%", "motion": "stretches O–H"}, {"frequency_cm-1": 3592, "symmetry": "E (⊥ c)", "relative_intensity": 66, "raman_active": true, "kinetic_energy": "H 94%", "motion": "stretches O–H"}, {"frequency_cm-1": 3594, "symmetry": "A2 (∥ c)", "relative_intensity": 16, "raman_active": false, "kinetic_energy": "H 94%", "motion": "stretches O–H"}]}, "structure": {"cell": {"a": 9.672, "c": 20.684}, "sites": [["Nd", "6c", 0, 0, 0.2307], ["H", "18f", 0.0261, 0.8333, 0.6457], ["H", "18f", 0.089, 0.8424, 0.873], ["H", "18f", 0.0706, 0.5682, 0.7875], ["C", "9d", 0.4637, 0, 0], ["C", "18f", 0.0215, 0.3095, 0.3929], ["O", "18f", 0.0112, 0.8289, 0.1477], ["O", "18f", 0.0362, 0.2727, 0.7608], ["O", "18f", 0.0578, 0.4912, 0.2661], ["O", "18f", 0.0561, 0.8566, 0.3191]], "relaxed_in": "r²SCAN+rVV10", "starting_structure": "a measured one from the Crystallography Open Database"}, "ground_state": {"method": "r²SCAN+rVV10", "program": "our DFT code", "energy_above_hull_meV_per_atom": 69, "magnetic_order_without_4f_moments": "none"}, "notes_on_the_results": {"notes": ["The second strongest line, at 2928 cm⁻¹, is 88% as strong as the strongest, so a small error could make them change places.", "The Born charges, as means over directions and each element's atoms, are 3.88 for Nd, 0.69 for H, 1.39 for C and −1.36 for O. A line's dipole needn't follow from the mean Born charges, since their principal values run from 0.21 to 1.87 for H, from −0.20 to 3.00 for C and from −2.69 to −0.37 for O.", "A proton lies in a short hydrogen bond, which harmonic vibrations describe poorly."]}, "run_times": {"this_property": ["Our DFT code, r²SCAN+rVV10 finite-difference Γ-point phonons with their ground state (53 atoms, 3×3×3 k-mesh): 73 min on 16 vCPUs (Intel Xeon).", "Our DFT code, r²SCAN DFPT permittivity and Born charges with their ground state (53 atoms, 3×3×3 k-mesh): 3.5 min on 16 vCPUs (AMD EPYC).", "Together these used 20 vCPU-hours."]}}